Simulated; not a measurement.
{"formula": "CsN3", "space_group": "I4/mcm", "property": "band gap", "method": {"name": "HSE06, without phonons or spin–orbit coupling, but for the values that name the coupling", "program": "dft"}, "notes": ["Coordinates of k are in the reciprocal axes of the conventional cell.", "The remaining notes are on the crystal's structure and ground state.", "r²SCAN makes azides too stable beside N₂. So an azide can seem stable though the real one would release energy by giving off N₂."], "values": {"band_gap_eV": 5.49, "gap_type": "direct", "valence_top_at": "zone-boundary point k = (0, 0, 1)", "conduction_bottom_at": "zone-boundary point k = (0, 0, 1)", "least_direct_gap_eV": 5.49, "band_gap_with_spin_orbit_eV": 5.49}, "structure": {"cell": {"a": 6.573, "c": 8.089}, "sites": [["Cs", "4a", 0, 0, 0.25], ["N", "4d", 0, 0.5, 0], ["N", "8h", 0.1267, 0.6267, 0]], "relaxed_in": "r²SCAN", "starting_structure": "a measured one from the Crystallography Open Database"}, "ground_state": {"method": "r²SCAN", "program": "dft", "energy_above_hull_meV_per_atom": 0, "band_gap_eV": 4.65, "magnetic_order": "none"}, "notes_on_the_results": {"notes": ["Spin–orbit coupling doesn't change the gap in r²SCAN on this structure, and so is taken not to change HSE06's."], "on_the_method": {"known_error": "In our tests on crystals other than halides to which it gave 4 to 6 eV, HSE06 missed 14 measured band gaps by 0.4 eV on average, nearly always too narrow, and 28 edges of absorption by as much, either way."}}, "run_times": {"this_property": ["HSE06 single point with band energies (8 atoms, 3×3×3 k-mesh, bands at 6 k-points): 8 s on 16 vCPUs (AMD EPYC).", "r²SCAN+SOC single point with band energies (8 atoms, 75 k-points, with a search for the band edges over many further k-points): 7 s on 16 vCPUs (AMD EPYC).", "Together these used 4.0 vCPU-minutes.", "Of these, the runs added for a study of the band edges with spin–orbit coupling (methods run: r²SCAN+SOC) used 1.9 vCPU-minutes.", "A calculation may also rest on runs that weren't added for it."]}}